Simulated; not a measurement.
{"formula": "Ag2GeO3", "space_group": "Cmc2_1", "property": "lattice thermal conductivity", "of": {"temperature_K": 300}, "method": {"name": "the phonons' Boltzmann equation with three-phonon, four-phonon and isotope scattering, and wave-like tunnelling between branches, on forces from r²SCAN", "program": "The DFT code, phono3py 4.13 and FourPhonon 1.3, with our own scripts for the force constants", "known_error": "In our tests near 300 K, some in PBEsol, crystals that were too anharmonic for this method or had imaginary modes came out at 0.3 to 4 times the measured value."}, "notes": ["The crystal is taken as perfectly ordered, and any mixing of its elements on one kind of site, as in a solid solution, would usually lower the conductivity, and greatly if their masses differ widely.", "Wavevectors q are in the reciprocal axes of the conventional cell.", "The remaining notes are on the crystal's structure and ground state.", "r²SCAN puts Cu's and Ag's filled d levels too high, so such a compound's gap is typically 0.8 to 1.5 eV too narrow, and can close."], "caution": "Some of these results are doubtful; see the notes after them.", "structure": {"cell": {"a": 9.841, "b": 6.78, "c": 5.134}, "sites": [["Ag", "8b", 0.1498, 0.093, 0], ["Ge", "4a", 0, 0.3605, 0.502], ["O", "4a", 0, 0.4026, 0.1563], ["O", "8b", 0.1485, 0.2372, 0.5809]], "relaxed_in": "r²SCAN", "starting_structure": "a calculated one from the Open Quantum Materials Database"}, "values": {"conductivity_W_per_m_K": null}, "ground_state": {"method": "r²SCAN", "program": "dft", "energy_above_hull_meV_per_atom": 41, "magnetic_order": "none"}, "notes_on_the_results": {"notes": ["The conductivity isn't settled, since at 300 K the calculated widths of its phonons are on average 15.2% of their frequencies, counting none as over 100%, and we trust this perturbation theory only up to 8%. Without four-phonon scattering, whose calculated rates are unsure once they are so high, the mean width would be 9.5%. The fitted force constants give no imaginary phonon.", "The solution itself came to 0.65 W/(m K), as a mean over directions. That and the figures below may be far off, and count as no values. In our tests, crystals that were too anharmonic mostly came out at 0.4 to 0.9 times their measured conductivities, but CuI at 4 times. The force constants were fitted to the forces in 118 randomly displaced supercells, with Born charges found by perturbation theory with r²SCAN.", "By direction, the solution came to 0.56 W/(m K) along a, 0.61 along b and 0.76 along c.", "The heat capacity is 2.37 MJ/(m³ K). In displacements as large as classical thermal motion's, the cubic forces are 20% of the harmonic ones. The strongest bonds set that figure, which says little of a loosely held atom. Over all the modes, most of which carry little heat, the phonons' widths are on average 15.2% of their frequencies, and would be 9.5% without four-phonon scattering. Four-phonon collisions make 29% of the scattering of those that carry the heat.", "Half of the heat is carried by phonons below 81 cm⁻¹, and nine tenths below 399, in a spectrum that reaches 806 and whose widest gap runs from 541 to 716. Half is carried by free paths of over 0.54 nm, in modes that hold 10% of the heat capacity. Half is carried by phonons that are faster than 1.3 km/s, and half by those that live longer than 0.42 ps. These medians follow whichever modes still carry the heat, so more scattering can raise them.", "By frequency, in steps of 50 cm⁻¹ from zero, the shares of the heat are 33, 24, 13, 5, 6, 5, 2, 2, 0 and 6%, with 4% above 500. By branch, counted from the lowest at each wavevector, the first 6 carry 13, 13, 3, 3, 6 and 5%, and the other 30 together 57%.", "These are the 8 modes with the largest shares of the heat on this mesh of 770 wavevectors, each with its number of equivalent wavevectors, its frequency, speed and lifetime, and their joint share: branch 1 at q = (0, 0, 1/11), ×2, 9 cm⁻¹, 1.5 km/s, 25 ps, 2.0%; branch 2 at q = (1/5, 1/7, 1/11), ×8, 22 cm⁻¹, 1.9 km/s, 3.9 ps, 1.9%; branch 1 at q = (1/5, 0, 0), ×2, 9 cm⁻¹, 1.3 km/s, 24 ps, 1.8%; branch 2 at q = (1/5, 0, 0), ×2, 10 cm⁻¹, 1.4 km/s, 18 ps, 1.6%; branch 2 at q = (1/5, 0, 1/11), ×4, 17 cm⁻¹, 2.1 km/s, 4.7 ps, 1.5%; branch 1 at q = (0, 1/7, 0), ×2, 8 cm⁻¹, 1.1 km/s, 27 ps, 1.5%; branch 1 at q = (0, 1/7, 1/11), ×4, 12 cm⁻¹, 1.3 km/s, 11 ps, 1.3%; branch 1 at q = (1/5, 0, 1/11), ×4, 16 cm⁻¹, 2.2 km/s, 3.3 ps, 1.1%. The modes nearest Γ also stand for the longer waves that the mesh misses, so their shares, and those of the lowest frequencies, depend on the mesh. The four-phonon rates are sampled at random, so the lifetime and share of a mode that is scattered mostly that way can be far off.", "It would be 32% higher without four-phonon scattering, the same with one isotope of each element, and 1% lower by relaxation times, which treat every collision as resisting the flow. Tunnelling between modes gives 58% of it, or 0.38 W/(m K), which is left out of the shares of the heat above. Our own correction for the longest sound waves, which phono3py's mesh samples poorly, gives 3% of the conductivity. In grains of 100 nm, whose walls scatter every phonon, it is 0.64 W/(m K), or 98% as much. That includes 0.38 W/(m K) of tunnelling, which was calculated again with the walls' scattering added to the modes' widths. Of the heat in those grains, tunnelling aside, half is carried below 84 cm⁻¹ and nine tenths below 454, and the lowest three branches carry 26%. With tunnelling, the conductivity within such a grain is 0.55 W/(m K) along a, 0.61 along b and 0.75 along c. Tunnelling isn't calculated again for the mean values without four-phonon scattering and with one isotope of each element, but is held at 0.38 W/(m K).", "By the fitted force constants, the lowest optical mode at Γ is 34 cm⁻¹, moving the atoms mostly along a, with 96% of its kinetic energy on Ag; and the lowest mode of the waves that double the cell, at q = (1, 0, 1/2), is 19 cm⁻¹, with 80% of its kinetic energy on Ag and 15% on O. Under 40 cm⁻¹ the fit can be off by tens of cm⁻¹, and can hide a weak instability. A mode can be low because its atoms are heavy, so these shares needn't show which atom is held most loosely.", "At 300 K its phonons are strongly damped. Heat then also shifts their frequencies, which is left out, and can change the value by a third or more.", "A separate calculation of its harmonic spectrum, by frozen waves, found no imaginary mode at its own wavevectors.", "The remaining notes are on the crystal's structure and ground state.", "Another structure of this formula, one from the Materials Project in space group P2_12_12_1, lies 26 meV per atom below the crystal."]}, "run_times": {"this_property": ["Drawing of randomly displaced supercells: 2 s on 4 vCPUs (AMD EPYC).", "r²SCAN single point, 122 runs: from 13 s (36 atoms, 32 k-points) to 71 s (60 atoms, 72 k-points) on 16 vCPUs (AMD EPYC), summing to 56 min.", "r²SCAN DFPT permittivity and Born charges with their ground state (12 atoms, 240 k-points, further k-points of its own for the field's response): 2.0 min on 16 vCPUs (AMD EPYC).", "phono3py and FourPhonon, phonon Boltzmann transport with three-phonon scattering and randomly sampled four-phonon processes, after a fit of force constants to given forces (12 atoms, 770 three-phonon q-points): 4.3 min on 16 vCPUs (AMD EPYC).", "Together these used 17 vCPU-hours."]}}